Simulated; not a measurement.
{"material": "amorphous Ge₃₈In₁₀Se₅₂", "nominal_atomic_percent": {"Ge": 38.0, "In": 10.0, "Se": 52.0}, "how_its_cells_were_made": "A learned potential (a NEP) cooled 6 melts of about 100 atoms (starting temperature 1200 K) at 0.7 K/ps, under 0.3 GPa, and another, PET-MAD, annealed them. VASP, in r²SCAN+rVV10 without spin, then relaxed each glass's atoms and volume at 0 K. The melts were cooled under a load, which was chosen to bring six trial glasses near their measured densities. So fast a quench leaves more disorder than a real glass has, and the composition may really crystallise or unmix.", "cell": "Number 2 of 6. One cell's values scatter about the glass's.", "atoms_in_the_cell": {"Ge": 38, "In": 10, "Se": 52}, "structure": {"method": "A learned potential's quench, last relaxed in r²SCAN+rVV10 by our DFT code.", "cubic_cell_side_angstrom": 13.784, "positions_angstrom": {"Ge": [[1.63, 6.98, 9.21], [8.3, 13.22, 5.09], [8.04, 2.53, 10.96], [8.64, 8.1, 5.78], [7.02, 9.71, 10.22], [0.81, 0.29, 7.35], [9.19, 2.31, 13.23], [6.13, 5.33, 3.57], [0.13, 5.25, 2.43], [1.41, 0.71, 4.13], [12.28, 7.03, 13.19], [0.23, 2.94, 3.86], [8.7, 9.74, 3.82], [4.51, 1.68, 2.3], [13.19, 10.96, 9.13], [0.05, 7.85, 7.34], [8.9, 2.74, 6.99], [4.59, 8.93, 10.19], [8.9, 10.17, 12.91], [4.47, 9.7, 2.95], [12.83, 3.19, 12.72], [1.37, 8.5, 5.23], [0.42, 8.9, 10.6], [5.62, 1.48, 13.69], [4.55, 3.84, 4.94], [9.6, 12.24, 9.95], [5.24, 11.49, 13.38], [11.88, 13.63, 0.05], [4.19, 5.89, 6.97], [8.87, 6.74, 1.57], [11.14, 4.5, 9.93], [6.68, 10.9, 2.8], [7.0, 5.96, 8.63], [10.07, 3.27, 4.63], [11.56, 7.48, 4.11], [5.71, 1.06, 7.65], [5.04, 7.34, 2.58], [4.86, 3.49, 10.33]], "In": [[13.17, 0.59, 10.51], [1.56, 1.45, 13.73], [10.21, 8.38, 9.57], [5.21, 10.45, 6.46], [11.49, 13.77, 3.45], [0.18, 11.33, 1.82], [2.99, 12.27, 9.36], [5.49, 5.5, 13.62], [1.04, 4.53, 5.86], [2.76, 8.29, 13.48]], "Se": [[12.01, 9.44, 7.54], [3.03, 10.43, 4.81], [4.12, 7.01, 11.54], [2.03, 0.83, 9.64], [2.29, 4.68, 8.2], [12.38, 7.08, 10.62], [10.49, 0.51, 12.02], [6.61, 7.95, 0.79], [0.26, 8.98, 13.08], [8.37, 6.2, 4.07], [8.18, 0.31, 7.3], [10.48, 4.35, 12.46], [1.26, 11.48, 7.56], [10.15, 8.88, 2.1], [6.12, 1.21, 10.24], [6.09, 12.35, 4.68], [3.1, 10.42, 1.17], [0.27, 5.25, 13.52], [3.27, 6.32, 1.28], [6.16, 8.15, 5.89], [11.85, 12.98, 8.64], [2.77, 6.57, 4.92], [11.51, 5.41, 2.72], [4.09, 3.37, 12.73], [12.11, 2.13, 5.37], [4.03, 13.6, 12.81], [13.65, 12.65, 4.49], [10.85, 10.57, 11.32], [8.2, 8.04, 11.48], [9.37, 6.22, 8.12], [7.06, 4.75, 10.99], [3.11, 3.53, 2.95], [6.92, 4.18, 1.6], [3.49, 8.35, 8.13], [10.96, 11.99, 1.41], [2.72, 13.72, 2.3], [8.43, 10.15, 8.34], [13.37, 3.2, 10.19], [3.09, 10.48, 11.24], [5.4, 12.13, 8.42], [0.02, 8.49, 3.25], [2.85, 0.67, 6.04], [12.35, 1.66, 1.5], [6.75, 3.83, 7.25], [12.67, 6.04, 6.35], [7.25, 11.67, 11.55], [9.81, 2.4, 9.25], [5.79, 1.83, 4.38], [6.9, 12.59, 1.17], [9.97, 11.57, 5.03], [0.05, 12.91, 12.64], [9.02, 1.09, 3.53]]}}, "density": {"method": "The volume that VASP's r²SCAN+rVV10 gave after the learned potential's quench.", "known_error": "It was about 4% under the measured density in 32 chalcogenide glasses and films.", "g_per_cm3": 5.08}, "thermal_conductivity": {"method": "Calculated by the harmonic theory of Allen and Feldman, in r²SCAN+rVV10 without spin, by our plane-wave PAW DFT code. That relaxed the cell's atoms again at its volume, to 0.003 eV/Å, and found its force constants by perturbation theory, at 300 eV and Γ. They were interpolated to 4×4×4 wavevectors, with the long-ranged forces of the Born charges. A mode's diffusivity sums its couplings to the others by the heat flux, and we gave that sum's delta function a Gaussian's standard deviation of 0.39 meV, which is four spacings of the lower half of the modes. The modes have Bose–Einstein statistics, and the structure is frozen at every temperature. Anharmonicity, the long free paths of sound waves, any electrons' heat and a film's interfaces are left out.", "known_error": "It usually reads low, and it failed its check on changes. For about 35 chalcogenide glasses and films at room temperature, it gave a median of about 0.75 of the measured value, and 0.6 to 1.15 for eight in ten. Most bulk selenides read about 0.7, as did Ge₂Sb₂Te₅, the best-measured film, while one laboratory's films and two Te-rich glasses mostly read high. It followed the changes among bulk Ge–Ga–Se glasses, but among like tellurides it did worse than assuming none. Other temperatures are unchecked, and many such glasses soften or crystallise below 600 K.", "at_300_k_w_per_m_k": 0.203, "along_x_y_and_z_at_300_k_w_per_m_k": [0.213, 0.203, 0.192], "by_temperature_w_per_m_k": {"100 K": 0.179, "150 K": 0.192, "200 K": 0.198, "250 K": 0.201, "300 K": 0.203, "400 K": 0.204, "500 K": 0.205, "600 K": 0.205}}, "dielectric_response": {"method": "Perturbation theory in r²SCAN+rVV10 by our DFT code, on one shifted k-point, with the ions' part from the harmonic modes at Γ. One soft mode can dominate that part in a cell.", "known_error": "These weren't checked against measurements, and defect levels in a quenched cell's gap can inflate them. In 99 chalcogenide cells the electronic constant was a median 6% above that of a method in VASP, and the static one 9%. In this cell, the program warned that the k-points may be too few for this response.", "electronic_dielectric_constant": 12.2, "static_dielectric_constant": 31.1, "mean_born_charges_e": {"Ge": 2.33, "In": 3.02, "Se": -2.28}}, "run_times": ["r²SCAN+rVV10 relaxation, perturbation theory with a field and Allen–Feldman sums in our DFT code (100 atoms): 866 s on 16 vCPUs (AMD EPYC)."]}